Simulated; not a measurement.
{"formula": "ZnCoF4", "space_group": "C2/c", "property": "magnetic ordering temperature, exchange couplings and magnons", "method": {"name": "r²SCAN+U (U = 2.3 eV on Co) fit to collinear orders' energies, with a classical Monte Carlo", "program": "The DFT code and UppASD 6.0.2", "known_error": "On oxides and fluorides with a U it was mostly too low, and came within a quarter of the measured ordering temperature for 7 of 9 in our first test but only 1 of 11 in a second, where it gave 0.1 to 2 times the measured one, and it was far too high for a ferromagnetic iodide."}, "notes": ["The couplings are from the energies of collinear orders, with the relaxed crystal held. 20 runs were made, in cells of up to 24 atoms. The k-meshes have 40 to 75 points.", "The magnons are from linear spin-wave theory without anisotropy.", "The Curie–Weiss temperature is much rougher than an ordering temperature, and can have the wrong sign where couplings compete.", "A coupling's neighbours are the number of such pairs that an atom of its first site has, on average.", "With the same couplings, quantum spins S would have mean-field and Curie–Weiss temperatures (S + 1)/S times as large as these classical ones.", "With a U the couplings and magnons may still be too strong. Classical spins order too low, which can hide that in the temperature.", "The remaining notes are on the crystal's structure and ground state.", "In our tests on five chlorides and bromides, the gap in r²SCAN with a U was up to 1.5 eV too narrow. We have tested no fluoride, whose gap may be several eV too narrow.", "r²SCAN+U can choose the wrong magnetic order, or give one to a crystal that really has none."], "caution": "The crystal's structure or ground state is in some doubt; see the notes after the results.", "structure": {"cell": {"a": 10.962, "b": 5.178, "c": 5.006, "beta": 112.91}, "sites": [["Zn", "4e", 0, 0.2149, 0.25], ["Co", "4c", 0.25, 0.25, 0], ["F", "8f", 0.1134, 0.0735, 0.6562], ["F", "8f", 0.1383, 0.4285, 0.2032]], "relaxed_in": "r²SCAN+U (U = 2.3 eV on Co)", "starting_structure": "a calculated one from the Alexandria database"}, "values": {"neel_temperature_K": 7.7, "mean_field_temperature_K": 12, "curie_weiss_temperature_K": -14, "model_keeps_the_order": true, "magnon_bandwidth_meV": 2.3, "fastest_magnon_speed_km_per_s": 0.89, "slowest_magnon_speed_km_per_s": 0.38, "mean_spins_with_what_they_induce_μB": {"Co": 3.0}, "chief_couplings": [{"pair": "Co–Co", "distance_Å": 3.6, "neighbours": 4, "spins": "opposed", "J_meV": -0.77}, {"pair": "Co–Co", "distance_Å": 5.01, "neighbours": 2, "spins": "parallel", "J_meV": 0.01}, {"pair": "Co–Co", "distance_Å": 5.06, "neighbours": 2, "spins": "parallel", "J_meV": 0.01}, {"pair": "Co–Co", "distance_Å": 5.18, "neighbours": 2, "spins": "parallel", "J_meV": -0.08}, {"pair": "Co–Co", "distance_Å": 6.06, "neighbours": 4, "spins": "opposed", "J_meV": 0.0}, {"pair": "Co–Co", "distance_Å": 6.36, "neighbours": 2, "spins": "opposed", "J_meV": -0.13}, {"pair": "Co–Co", "distance_Å": 6.36, "neighbours": 2, "spins": "opposed", "J_meV": -0.02}, {"pair": "Co–Co", "distance_Å": 6.85, "neighbours": 2, "spins": "parallel", "J_meV": -0.03}, {"pair": "Co–Co", "distance_Å": 7.2, "neighbours": 2, "spins": "parallel", "J_meV": 0.0}]}, "ground_state": {"method": "r²SCAN+U", "program": "dft", "energy_above_hull_meV_per_atom": 68, "magnetic_order": "antiferromagnetic"}, "notes_on_the_results": {"notes": ["They are fitted to E = −Σ J e·e over pairs of unit vectors, so a positive J favours parallel spins. There are 10 couplings, out to 7.2 Å, which take in those of longer bonds. The fit has no separate term for one bond within that reach, at 7.20 Å, so its coupling is either missing or taken in by others. The fit misses the energies by 0.00 meV per spin, where those energies span 3.4 meV per spin.", "All of one atom's couplings add up to: Co +3.19 meV. In such a sum each counts as positive where it favours this order. In the model, parallel spins lie 3.4 meV per spin above this order, with the structure held.", "In the model this order is stable against every small turn, so no spiral, canting or other order lies lower.", "The remaining notes are on the crystal's structure and ground state.", "The crystal's relaxation moved far from the starting structure.", "Another structure of this formula, one from Alexandria in space group P2_1/c, lies 68 meV per atom below the crystal."]}, "run_times": {"this_property": ["r²SCAN+U single point, 5 runs (spin-polarised): from 11 s (12 atoms, 75 k-points) to 41 s (24 atoms, 40 k-points) on 4 vCPUs (Intel Xeon), summing to 1.9 min.", "r²SCAN+U single point, 15 runs (24 atoms, spin-polarised): from 7 s to 25 s (both of those: 48 k-points) on 16 vCPUs, summing to 3.9 min.", "UppASD, classical Heisenberg Monte Carlo temperature scan with the model's ground state and spin waves (4 spins and 44 couplings per cell, supercells of some thousands of spins): 18 s on 16 vCPUs (Intel Xeon).", "Together these used 75 vCPU-minutes."]}}